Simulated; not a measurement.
{"formula": "Sr2Ag3GaAl4", "space_group": "P-4m2", "property": "orbital make-up of the electronic states", "method": {"name": "r²SCAN, with Löwdin's projections of the states", "program": "our DFT code", "known_error": "In our tests on 61 crystals, our DFT code and VASP agreed within 0.05 eV on a centre and 1 point on a share nine times in ten, but another choice of orbitals often changes a share by 10 to 60% of itself, and typically moves a centre by 0.1 eV, or by 0.3 for an early metal's d and 0.7 for a metal's p."}, "notes": ["Our DFT code projects the states on free atoms' orbitals, made orthogonal by Löwdin's method, and our own script averages over energy, so counts and shares are approximate.", "A shell's centre is the mean energy of the middle 80% of its filled states, over all its element's atoms, and its marks are the means around their 10% and 90% points. Its count includes its share of the bonds, so a formally empty shell has one too.", "Energies are from the Fermi level, and states are counted down to −12 eV, or −17 for Ga 4s, Ga 4p and Al 3p. A shell may have gaps between its marks, so its centre is a mean and needn't be a level. Weight in a distant band can pull a mark far out, and the centre too.", "Densities of states are of both spins, and are converged to about 5%, except beside narrow peaks and in dips. Those at the Fermi level are averaged over about 0.1 eV, so beside a steep edge they take in its tail.", "The rest of the states lies in shells that aren't named, such as most elements' outer s, or in no orbital, as between the atoms. Most metals' empty p shells aren't projected on, so their neighbours' counts and shares take in part of that weight.", "The empty d shell of Sr is projected on for the shares, and not for the counts.", "The d shell of Sr is wide enough to take in part of the neighbours' states, so its weight at the Fermi level can be too high."], "structure": {"cell": {"a": 4.425, "c": 11.111}, "sites": [["Sr", "2g", 0, 0.5, 0.248], ["Ag", "1a", 0, 0, 0], ["Ag", "2g", 0, 0.5, 0.6321], ["Ga", "1b", 0.5, 0.5, 0], ["Al", "1c", 0.5, 0.5, 0.5], ["Al", "1d", 0, 0, 0.5], ["Al", "2g", 0, 0.5, 0.8688]], "relaxed_in": "r²SCAN", "starting_structure": "a calculated one from the Alexandria database"}, "values": {"filled_shells": {"Ag 4d": {"electrons_per_atom": 9.7, "centre_eV": -5.5, "lower_mark_eV": -6.2, "upper_mark_eV": -4.6}, "Ga 4s": {"electrons_per_atom": 1.1, "centre_eV": -6.58, "lower_mark_eV": -8.7, "upper_mark_eV": -2.4}, "Ga 4p": {"electrons_per_atom": 2.5, "centre_eV": -2.98, "lower_mark_eV": -6.5, "upper_mark_eV": -0.7}, "Al 3p": {"electrons_per_atom": 2.5, "centre_eV": -2.48, "lower_mark_eV": -6.4, "upper_mark_eV": -0.3}}, "states_at_the_fermi_level_per_eV_per_atom": 0.43, "mean_states_per_eV_per_atom_in_ranges_from_the_fermi_level": {"−1.5 to 0 eV": 0.45, "−0.3 to 0 eV": 0.45, "0 to 0.3 eV": 0.4, "0 to 1.5 eV": 0.33}, "shares_at_the_fermi_level_percent": {"Al 3p": 49, "Sr 4d": 25, "Ga 4p": 7, "Ag 4d": 5, "Ga 4s": 1, "the rest": 14}, "states_at_the_fermi_level_per_eV_per_atom_of_its_element": {"Sr 4d": 0.53, "Ag 4d": 0.069, "Ga 4s": 0.046, "Ga 4p": 0.28, "Al 3p": 0.53}}, "ground_state": {"method": "r²SCAN", "program": "our DFT code", "energy_above_hull_meV_per_atom": 52, "magnetic_order": "none"}, "notes_on_the_results": {"notes": ["Within 1.5 eV of the Fermi level the density of states, per eV and atom and averaged over about 0.1 eV, is highest (0.56) at −0.50 eV. It stays above half of that from −2.23 to +1.23 eV, which reaches beyond those 1.5 eV. Within 1.5 eV of the Fermi level it is lowest (0.24) at +1.35 eV."]}, "run_times": {"this_property": ["Our DFT code, r²SCAN single point with density of states, 2 runs (10 atoms, 256 k-points, 1,350-point k-mesh for the density of states): 29 to 31 s each on 16 vCPUs (AMD EPYC).", "Of these, the runs added for the analysis of the shells (methods run: r²SCAN) used 8.3 vCPU-minutes.", "Of these, the runs added for the analysis of the Fermi level (methods run: r²SCAN) used 7.7 vCPU-minutes.", "A calculation may also rest on runs that weren't added for it."]}}